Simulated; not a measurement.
{"property": "core-level binding energies and their shifts (XPS)", "surface": "bare NiAl(110)", "species": "SiH3(NMe2) ((dimethylamino)silane), adsorbed whole. Its Si is bonded to 2 Ni of the surface; 2 of its H are each bonded to 1 Ni of the surface; its N is bonded to 1 Al of the surface.", "structure_from": "r²SCAN+rVV10 in our DFT code relaxed it, after a search with a learned potential. It's the lowest structure found in which the adsorbate stays whole, and its reactions, which may lead lower, weren't searched for. In that functional it lies at -1.97 eV from the clean slab and the free adsorbate.", "series": ["Core levels after adsorption of the dimethylaminosilanes on bare NiAl(110), changing the number of amino groups", "Core levels after adsorption of the monoaminosilanes on bare NiAl(110), changing the amino group", "Core levels after adsorption of SiH3(NMe2) on bare silicides and aluminides, changing the compound"], "slab": "The slab was cut from the bulk crystal, with 4 atomic layers. The lowest 2 are held at the bulk's places. Here its cell has 32 Ni, 32 Al, Si, 9 H, 2 C and N in all, on 0.92 nm², which makes 1.08 of the added species per nm².", "definition": "A binding energy is the energy that takes one electron out of that atom's core shell, with the other electrons relaxed and the nuclei held, as in the main line of an X-ray photoelectron spectrum (XPS). It counts from the Fermi level. For a shift from a gas, the clean face's work function is added. A shift is this line less the other, so that a positive one is a higher binding energy. Its initial-state part is the change in the depth of the shell's Kohn–Sham level without a hole, and its final-state part is the rest, which is negative where the hole is better screened. Satellites, multiplets and vibrations are left out.", "method": "Plane-wave PAW DFT in VASP 6.6.1, in r²SCAN, RPBE and PBEsol, all on that one structure, with a cutoff of 450 eV, real-space projectors, Gaussian smearing of 0.15 eV, a Γ-centred 3×3 mesh, and the Coulomb kernel cut off across the vacuum. The PAW files are Ni, Al_GW, Si_GW, H, C and N_GW. Each energy is the difference of two self-consistent total energies, with and without the hole (ΔSCF). The hole is spherical and has no spin, and the rest of the core is frozen. The runs have no spin. The electron goes to the Fermi level. Our own classical correction, for a charge and its mirror image with the calculated dipole, takes out the repulsion of the hole's periodic images. Charges are Bader's, from critic2, and count the hole's own. They're only a rough guide to a shift, since a hole makes its atom's basin swell, and the border between two atoms of one element moves easily. So a species' gain of Bader electrons overstates what the hole draws from the slab, most of all where its atom is bonded to the surface. A bond here is a distance within about 0.4 Å of the sum of two covalent radii. For H that is 0.3 Å, but one of the species' that bridges to the surface stays bonded until it's about a fifth further off than in the free molecule.", "scale": "The calculation gives only differences, so each functional is made to match one measured line of each element, which no shift depends on: Si 2p3/2 at 107.1 eV in SiH4 gas (our estimate from the 107.3 eV that Ozaki et al., 2016 give for Si 2p, which we take for the doublet's centre); N 1s at 405.52 eV in NH3 gas (as given by Jana and Herbert, 2023); C 1s at 290.84 eV in CH4 gas (as given by Wang and Chong, 2025); Ni 2p3/2 at 852.8 eV from the Fermi level in NiAl (as given by Hsu et al., 1988); Al 2p3/2 at 72.7 eV from the Fermi level in aluminium (as given by Preobrajenski et al., 2021).", "known_errors": "Our lab check was on faces of metals, clean and with atoms or small molecules. r²SCAN missed 19 measured shifts of the substrate's own top atoms by 0.07 eV on average, or 20% of their mean size (RPBE by 0.06 eV and PBEsol by 0.06 eV), and by 0.1 at most, and had the right sign in 15 of the 15 of 0.2 eV or more. It missed 34 binding energies by 0.20 eV on average, or 0.05% (RPBE by 0.26 eV and PBEsol by 0.27 eV), and by 0.7 at most. In a change of those from one species or surface to another it missed by 0.29 eV, or 23% of the changes' mean size. That met our own marks. It had no case like this one, with such a species on this sort of substrate, so these values' errors may be larger. The scale of Al is set in a metallic crystal, and carries over to other materials less well. On such scales r²SCAN's binding energies of gases were off from measurements by -0.1 to +0.1 eV for Sn, -1.2 to -0.3 eV for Ti, -1.1 to -0.3 eV for Cr, +0.3 to +0.4 eV for Fe and +0.2 to +0.9 eV for Co (at most 0.3%), and no other element was tested. A distance between such a line and another element's has that error too, and shifts between like compounds should be surer. On the molecules by which we chose the PAW files, r²SCAN's shifts differed on average from those of all-electron PySCF, whose whole core relaxes, by 0.18 eV for Si (7%; 6 molecules; 0.11 eV in the final-state part alone), 0.04 eV for N (1%; 8 molecules; 0.02 eV in the final-state part alone), 0.05 eV for C (1%; 10 molecules; 0.03 eV in the final-state part alone), 0.08 eV for Ni (8%; 3 molecules; 0.23 eV in the final-state part alone) and 0.15 eV for Al (6%; 6 molecules; 0.09 eV in the final-state part alone). In tests on Al, Cu or Ru, a line moved by 0.02 eV on average and 0.07 at most with the holes twice as far apart, at the same coverage (6 holes, in PBEsol); by 0.01 eV on average and 0.02 at most with a finer k-mesh (6 holes, in PBEsol); by 0.04 eV on average and 0.14 at most with a cutoff of 600 eV and exact projectors (6 holes, in r²SCAN). At the top of a tall species the holes' distance moved one by 0.11 eV. No thicker slab of a metal was tested. No shift of a surface species from a free molecule was checked against measurements, and such a one also has the error of the face's vacuum level. The lines are for this coverage, and include the field of the species in the other cells. In three PBEsol tests outside metals, a quarter of the coverage moved a line by 0.14 to 0.37 eV, or 14 to 27% of the species' change to the vacuum level. A line also depends on its structure: bonds 0.02 Å shorter moved one molecule's Hf 4f by 0.22 eV.", "substrate": {"about": "Its own lines are of a hole in a supercell of 128 atoms of the bulk crystal, at the slab's calculated lattice. The scales' crystals have lattices of their own, so even a pure metal's line can differ a little from the one that sets its scale.", "binding_energy_eV": {"Ni 2p3/2": {"r²SCAN": 852.87, "RPBE": 852.87, "PBEsol": 852.87}, "Al 2p3/2": {"r²SCAN": 72.42, "RPBE": 72.48, "PBEsol": 72.46}}, "clean_face's_work_function_eV": {"r²SCAN": 4.83, "RPBE": 4.62, "PBEsol": 4.81}, "work_function_with_the_species_in_r²SCAN_eV": 3.73}, "lines": [{"line": "Si 2p3/2", "atom": "Si1", "which_is": "Si in SiH3(NMe2), bonded to 3 H and N, and to 2 Ni of the surface", "atoms_like_it_with_itself": 1, "bond_lengths_ang": {"H": [1.49, 1.74, 1.75], "N": [1.83], "surface Ni": [2.26, 2.26]}, "height_over_the_clean_face's_outermost_heavy_atom_ang": 1.8, "binding_energy_eV": {"r²SCAN": 100.69, "RPBE": 100.69, "PBEsol": 100.69}, "shifts": [{"from": "free SiH3(NMe2)'s Si bonded to 3 H and N", "eV": {"r²SCAN": -1.19, "RPBE": -1.35, "PBEsol": -1.18}, "initial-state_part_in_r²SCAN_eV": 2.0, "final-state_part_in_r²SCAN_eV": -3.19}], "in_r²SCAN": {"bader_charge_without_and_with_the_hole_e": [1.98, 0.89], "species'_gain_of_bader_electrons_with_the_hole": 1.12, "correction_for_the_hole's_images_already_included_eV": -0.01}}, {"line": "N 1s", "atom": "N2", "which_is": "N in SiH3(NMe2), bonded to 2 C and Si, and to Al of the surface", "atoms_like_it_with_itself": 1, "bond_lengths_ang": {"C": [1.48, 1.48], "Si": [1.83], "surface Al": [2.13]}, "height_over_the_clean_face's_outermost_heavy_atom_ang": 2.3, "binding_energy_eV": {"r²SCAN": 399.27, "RPBE": 399.29, "PBEsol": 399.42}, "shifts": [{"from": "free SiH3(NMe2)'s N bonded to 2 C and Si", "eV": {"r²SCAN": -0.25, "RPBE": -0.4, "PBEsol": -0.28}, "initial-state_part_in_r²SCAN_eV": 2.39, "final-state_part_in_r²SCAN_eV": -2.64}], "in_r²SCAN": {"bader_charge_without_and_with_the_hole_e": [-1.62, -1.38], "species'_gain_of_bader_electrons_with_the_hole": 0.62, "correction_for_the_hole's_images_already_included_eV": -0.05}}, {"line": "C 1s", "atom": "C3", "which_is": "C in SiH3(NMe2), bonded to 3 H and N", "atoms_like_it_with_itself": 2, "bond_lengths_ang": {"H": [1.09, 1.09, 1.1], "N": [1.48]}, "height_over_the_clean_face's_outermost_heavy_atom_ang": 3.0, "binding_energy_eV": {"r²SCAN": 285.91, "RPBE": 285.89, "PBEsol": 285.86}, "shifts": [{"from": "free SiH3(NMe2)'s C bonded to 3 H and N", "eV": {"r²SCAN": -0.81, "RPBE": -0.97, "PBEsol": -0.86}, "initial-state_part_in_r²SCAN_eV": 1.37, "final-state_part_in_r²SCAN_eV": -2.18}], "in_r²SCAN": {"bader_charge_without_and_with_the_hole_e": [0.3, -0.8], "species'_gain_of_bader_electrons_with_the_hole": 0.54, "correction_for_the_hole's_images_already_included_eV": -0.09}}, {"line": "Ni 2p3/2", "atom": "Ni4", "which_is": "surface Ni bonded to H, 6 Al and 4 Ni, and to Si of the species", "atoms_like_it_with_itself": 2, "bond_lengths_ang": {"H": [1.54], "Al": [2.5, 2.52, 2.52, 2.52, 2.55, 2.63], "Ni": [2.85, 2.87, 2.9, 2.91], "species Si": [2.26]}, "height_over_the_clean_face's_outermost_heavy_atom_ang": 0.0, "binding_energy_eV": {"r²SCAN": 853.4, "RPBE": 853.36, "PBEsol": 853.35}, "shifts": [{"from": "the substrate's own line", "eV": {"r²SCAN": 0.53, "RPBE": 0.49, "PBEsol": 0.48}, "initial-state_part_in_r²SCAN_eV": 0.55, "final-state_part_in_r²SCAN_eV": -0.02}], "in_r²SCAN": {"bader_charge_without_and_with_the_hole_e": [-1.36, -0.59], "correction_for_the_hole's_images_already_included_eV": 0.0}}, {"line": "Al 2p3/2", "atom": "Al5", "which_is": "surface Al bonded to 6 Ni and 3 Al, and to N of the species", "atoms_like_it_with_itself": 1, "bond_lengths_ang": {"Ni": [2.41, 2.41, 2.62, 2.63, 2.63, 2.64], "Al": [2.9, 2.92, 2.93], "species N": [2.13]}, "height_over_the_clean_face's_outermost_heavy_atom_ang": 0.2, "binding_energy_eV": {"r²SCAN": 72.84, "RPBE": 72.89, "PBEsol": 72.87}, "shifts": [{"from": "the substrate's own line", "eV": {"r²SCAN": 0.42, "RPBE": 0.41, "PBEsol": 0.41}, "initial-state_part_in_r²SCAN_eV": 0.49, "final-state_part_in_r²SCAN_eV": -0.07}], "in_r²SCAN": {"bader_charge_without_and_with_the_hole_e": [1.79, 0.37], "correction_for_the_hole's_images_already_included_eV": 0.0}}], "agreement_of_the_functionals": {"shifts_whose_sign_they_agree_on": 5, "shifts_whose_sign_they_disagree_on": 0, "their_mean_span": "0.11 eV, or 17% of the shifts' mean size"}, "clean_face's_top_atoms'_binding_energies_in_r²SCAN_eV": ["Al bonded to 6 Ni and 4 Al, 0.0 Å deep: 72.25", "Ni bonded to 6 Al and 4 Ni, 0.2 Å deep: 852.50", "Al bonded to 8 Ni and 6 Al, 2.1 Å deep: 72.27", "Ni bonded to 8 Al and 6 Ni, 2.1 Å deep: 852.83"], "structure": {"about": "In Å, with z along the outward normal. The atoms with lines are numbered, and the rest of the species and the slab's nearest atoms follow.", "cell_ang": [[11.43, 0.0, 0.0], [-5.715, 8.082, 0.0], [0.0, 0.0, 21.0]], "atoms": ["Si1 0.00 0.00 0.00", "N2 -0.01 -1.76 0.50", "C3 -1.21 -2.23 1.23", "Ni4 1.42 0.06 -1.76", "Al5 -0.01 -2.14 -1.60", "H -1.73 0.06 -0.25", "H 1.72 0.01 -0.25", "H 0.01 0.84 1.23", "C 1.17 -2.25 1.23", "H 1.20 -3.34 1.19", "H 1.13 -1.92 2.28", "H 2.09 -1.87 0.79", "H -1.24 -3.32 1.19", "H -1.16 -1.90 2.27", "H -2.12 -1.85 0.78", "Ni -1.43 0.08 -1.75", "Ni -1.47 -4.01 -1.99", "Ni 1.46 -4.01 -1.99", "Al 2.88 2.09 -1.80", "Al 0.00 0.06 -3.83", "Al 2.84 0.05 -3.84", "Al 2.89 -1.99 -1.84", "Al 0.00 2.18 -1.84", "Ni 1.39 -1.95 -3.81", "Ni -1.40 -1.95 -3.82", "Al -2.90 -1.98 -1.85", "Al 2.82 -5.98 -1.79", "Ni 1.43 2.05 -3.86", "Ni 4.32 0.06 -1.97", "Al 0.00 -3.99 -3.87", "Ni -4.33 0.05 -1.97"]}, "run_times": ["the ground state of a slab in VASP, in PBEsol and then RPBE and then r²SCAN (77 atoms): 914 s on 16 vCPUs (AMD EPYC).", "a core hole of a slab in VASP, in PBEsol and then RPBE and then r²SCAN, 5 runs (77 atoms): 755 to 1,368 s each on 16 vCPUs (AMD EPYC, Intel Xeon)."]}